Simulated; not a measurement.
{"formula": "MnSnGe2Br8", "space_group": "P-1", "property": "effective masses", "method": {"name": "r²SCAN+U+rVV10 without spin–orbit coupling or phonons, as the bare bands' conductivity masses, averaged over each edge's carriers at 300 K", "program": "The DFT code and BoltzTraP2 26.3.1", "known_error": "We have no test on magnets, whose masses depend strongly on the functional and the U."}, "notes": ["A carrier's mass is the harmonic mean over directions.", "The distance to the next band is the least at one k-point, among the states within 0.1 eV of the edge.", "Spin–orbit coupling on its heavy atoms can change the masses markedly.", "The moments are held in their order, which a real crystal may have lost at 300 K. Another order, even of nearly the same energy, can halve or double a heavy mass.", "These masses can depend strongly on the U, and with the same U two codes differed by a quarter in one of our tests. Real carriers in such a crystal may hop as small polarons, which are left out.", "The remaining notes are on the crystal's structure and ground state.", "In our tests on five chlorides and bromides, the gap in r²SCAN with a U was up to 1.5 eV too narrow.", "r²SCAN+U+rVV10 can choose the wrong magnetic order, or give one to a crystal that really has none."], "values": {"electron_mass_mₑ": 0.58, "electron_masses_by_direction_mₑ": {"at 5° from [1−10]": 0.25, "at 6° from c": 1.4, "at 12° from [110]": 2.3}, "electron_density_of_states_mass_mₑ": 1.4, "effective_density_of_conduction_states_at_300_K_per_cm3": 4e+19, "distance_to_the_next_conduction_band_of_its_spin_eV": 0.1, "hole_mass_mₑ": 0.99, "hole_masses_by_direction_mₑ": {"at 4° from c": 0.59, "at 13° from the normal to the ac plane": 1.0, "at 13° from a": 2.8}, "hole_density_of_states_mass_mₑ": 1.3, "effective_density_of_valence_states_at_300_K_per_cm3": 3.6e+19, "distance_to_the_next_valence_band_of_its_spin_eV": 0.32}, "structure": {"cell": {"a": 6.366, "b": 6.894, "c": 8.369, "alpha": 89.32, "beta": 89.99, "gamma": 88.31}, "sites": [["Mn", "1a", 0, 0, 0], ["Sn", "1b", 0, 0, 0.5], ["Ge", "2i", 0.4692, 0.4621, 0.7618], ["Br", "2i", 0.2276, 0.8284, 0.7751], ["Br", "2i", 0.236, 0.3279, 0.981], ["Br", "2i", 0.2661, 0.8642, 0.2313], ["Br", "2i", 0.2599, 0.3485, 0.5222]], "relaxed_in": "r²SCAN+U+rVV10 (U = 1.7 eV on Mn)", "starting_structure": "a calculated one from the Alexandria database"}, "ground_state": {"method": "r²SCAN+U+rVV10", "program": "dft", "energy_above_hull_meV_per_atom": 50, "magnetic_order": "antiferromagnetic"}, "notes_on_the_results": {"notes": ["The magnetic cell is twice as large as the crystal's primitive cell. That folds the bands, so the next band can be the same one, brought from another wavevector."]}, "run_times": {"this_property": ["r²SCAN+U+rVV10 single point with band energies, 7 runs (24 atoms, 54 k-points, spin-polarised): from 40 s (bands at 1 k-point) to 5.5 min (bands at 320 k-points) on 16 vCPUs (Intel Xeon), summing to 21 min.", "BoltzTraP2, band interpolation and Boltzmann transport (24 atoms, 12 bands, 806 irreducible k-points): 21 s on 4 vCPUs (AMD EPYC).", "Together these used 5.7 vCPU-hours."]}}